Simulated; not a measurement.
{"formula": "RuGa3", "space_group": "P4_2/mnm", "property": "phonon spectrum", "method": {"name": "harmonic phonons by finite displacements in r²SCAN", "program": "The DFT code for the forces and phonopy 4.13 for the interpolation, with our own scripts for the force constants and sums", "known_error": "In our tests of r²SCAN on insulators without moments, the highest optical frequency at Γ, without any longitudinal shift, was typically 1.3% from the measured one (91 crystals) and the entropy at 298 K 1.2% (62), with nine in ten within about 6 and 4%, but one soft polar mode was 30% too low."}, "notes": ["The force constants are from frozen waves at 6 distinct wavevectors, on a superlattice that is at least 12 Å across.", "The LO–TO splitting is from Born charges and ε∞ found by perturbation theory with r²SCAN.", "The optical frequencies at Γ are without the shift of the longitudinal modes.", "The sums over the modes are given whether or not the crystal survives to each temperature, and leave out anharmonicity and thermal expansion.", "An instability between the calculated wavevectors could be missed, as could a weak one to a uniform strain.", "The Debye temperature is that of a Debye spectrum with the same mean frequency, and can lie far from the usual one, which rests on the sound waves.", "The dispersion's lines are in the reciprocal axes of the conventional cell, and run from Γ up to the wave that doubles the primitive cell. A point with * is interpolated, which is least sure for the lowest branches, and can make a real mode imaginary. At ζ = 0 the longitudinal modes have their shift for that direction.", "The remaining notes are on the crystal's structure and ground state.", "In an intermetallic compound, boride, carbide or silicide of a transition metal, the gap in r²SCAN can be too wide as well as too narrow."], "values": {"has_imaginary_modes": false, "highest_frequency_cm-1": 345, "optical_frequencies_at_gamma_cm-1": [68, 68, 80, 80, 83, 85, 85, 102, 105, 105, 108, 118, 127, 133, 133, 136, 141, 147, 147, 151, 152, 157, 157, 159, 159, 159, 181, 196, 196, 217, 233, 233, 233, 234, 236, 247, 247, 259, 283, 285, 285, 285, 298, 315, 315], "highest_longitudinal_frequency_at_gamma_cm-1": 345, "frequencies_at_zone_boundary_cm-1": {"R": [61, 61, 74, 74, 79, 79, 84, 84, 105, 105, 106, 106, 110, 110, 120, 120, 123, 123, 129, 129, 145, 145, 152, 152, 154, 154, 159, 159, 183, 183, 186, 186, 207, 207, 224, 224, 240, 240, 258, 258, 279, 279, 284, 284, 305, 305, 317, 317], "X": [62, 62, 72, 72, 79, 79, 85, 85, 92, 92, 97, 97, 105, 105, 118, 118, 122, 122, 143, 143, 149, 149, 155, 155, 161, 161, 167, 167, 176, 176, 189, 189, 203, 203, 220, 220, 241, 241, 267, 267, 273, 273, 281, 281, 300, 300, 327, 327], "M": [64, 64, 68, 68, 86, 86, 90, 90, 93, 93, 95, 95, 105, 105, 117, 117, 134, 134, 140, 140, 154, 154, 158, 158, 161, 161, 166, 166, 169, 169, 177, 177, 199, 199, 232, 232, 246, 246, 256, 256, 271, 271, 272, 272, 307, 307, 331, 331], "Z": [67, 67, 70, 70, 78, 78, 82, 82, 91, 91, 94, 94, 114, 114, 131, 131, 131, 131, 131, 131, 149, 149, 150, 150, 150, 150, 175, 175, 175, 175, 193, 193, 205, 205, 227, 227, 229, 229, 247, 247, 286, 286, 289, 289, 309, 309, 315, 315], "A": [70, 70, 73, 73, 81, 81, 86, 86, 93, 93, 102, 102, 115, 115, 122, 122, 129, 129, 131, 131, 140, 140, 141, 141, 150, 150, 156, 156, 157, 157, 210, 210, 228, 228, 230, 230, 244, 244, 255, 255, 264, 264, 278, 278, 307, 307, 320, 320]}, "dispersion_cm-1": {"(ζ, 0, 0)": {"ζ = 0": [0, 0, 0, 68, 68, 80, 81, 83, 85, 85, 102, 105, 106, 108, 118, 127, 133, 133, 136, 141, 147, 151, 152, 152, 157, 158, 159, 159, 159, 181, 196, 212, 217, 233, 233, 234, 236, 243, 247, 247, 259, 283, 285, 285, 287, 298, 315, 345], "ζ = 1/4*": [40, 42, 66, 68, 73, 81, 82, 82, 84, 88, 96, 102, 105, 109, 115, 116, 130, 138, 139, 143, 145, 149, 150, 154, 159, 159, 161, 162, 167, 187, 189, 199, 215, 219, 221, 229, 237, 245, 254, 260, 263, 274, 282, 289, 295, 306, 311, 340], "ζ = 1/2": [62, 62, 72, 72, 79, 79, 85, 85, 92, 92, 97, 97, 105, 105, 118, 118, 122, 122, 143, 143, 149, 149, 155, 155, 161, 161, 167, 167, 176, 176, 189, 189, 203, 203, 220, 220, 241, 241, 267, 267, 273, 273, 281, 281, 300, 300, 327, 327]}, "(ζ, ζ, 0)": {"ζ = 0": [0, 0, 0, 68, 68, 80, 81, 83, 85, 85, 102, 105, 106, 108, 118, 127, 133, 133, 136, 141, 147, 151, 152, 152, 157, 158, 159, 159, 159, 181, 196, 212, 217, 233, 233, 234, 236, 243, 247, 247, 259, 283, 285, 285, 287, 298, 315, 345], "ζ = 1/4*": [51, 52, 66, 78, 79, 82, 83, 86, 89, 89, 90, 102, 106, 107, 113, 124, 124, 126, 141, 146, 150, 152, 153, 153, 155, 160, 163, 165, 167, 182, 189, 198, 203, 206, 229, 230, 239, 246, 254, 256, 263, 272, 279, 286, 298, 312, 316, 337], "ζ = 1/2": [64, 64, 68, 68, 86, 86, 90, 90, 93, 93, 95, 95, 105, 105, 117, 117, 134, 134, 140, 140, 154, 154, 158, 158, 161, 161, 166, 166, 169, 169, 177, 177, 199, 199, 232, 232, 246, 246, 256, 256, 271, 271, 272, 272, 307, 307, 331, 331]}, "(0, 0, ζ)": {"ζ = 0": [0, 0, 0, 68, 68, 80, 80, 85, 85, 102, 104, 105, 105, 108, 118, 127, 133, 133, 136, 141, 147, 147, 152, 157, 157, 159, 159, 159, 161, 181, 196, 196, 217, 233, 233, 233, 234, 236, 247, 247, 259, 283, 285, 285, 298, 315, 315, 326], "ζ = 1/4*": [40, 40, 55, 69, 69, 80, 80, 88, 88, 97, 97, 103, 110, 111, 117, 127, 133, 133, 136, 143, 145, 145, 148, 153, 153, 156, 164, 168, 168, 187, 195, 195, 206, 220, 226, 231, 231, 233, 247, 247, 278, 285, 285, 290, 296, 315, 315, 322], "ζ = 1/2": [67, 67, 70, 70, 78, 78, 82, 82, 91, 91, 94, 94, 114, 114, 131, 131, 131, 131, 131, 131, 149, 149, 150, 150, 150, 150, 175, 175, 175, 175, 193, 193, 205, 205, 227, 227, 229, 229, 247, 247, 286, 286, 289, 289, 309, 309, 315, 315]}}, "density_of_states": {"bin_width_cm-1": 20, "percent_of_modes": [0, 0, 1, 9, 11, 10, 7, 15, 7, 4, 5, 6, 5, 6, 5, 5, 2, 0]}, "mean_frequency_cm-1": 170, "mean_frequency_by_element_cm-1": {"Ru": 213, "Ga": 156}, "debye_temperature_of_the_mean_frequency_K": 326, "widest_gap_cm-1": 0, "zero_point_energy_meV_per_atom": 31.6, "vibrational_free_energy_meV_per_atom": {"50 K": 31, "100 K": 27, "200 K": 8, "298 K": -21, "600 K": -155, "1000 K": -392}, "vibrational_entropy_J_per_K_mol_atoms": {"50 K": 3.3, "100 K": 11.2, "200 K": 24.4, "298 K": 33.5, "600 K": 50.3, "1000 K": 62.9}, "isochoric_heat_capacity_J_per_K_mol_atoms": {"50 K": 7.2, "100 K": 15.6, "200 K": 21.7, "298 K": 23.4, "600 K": 24.5, "1000 K": 24.8}, "isochoric_specific_heat_at_298_K_J_per_g_K": 0.301, "mean_on_site_force_constant_N_per_m": {"Ru": 299, "Ga": 122}, "rms_displacement_along_one_axis_at_298_K_Å": {"Ru": 0.057, "Ga": 0.092}, "rms_displacement_along_one_axis_at_0_K_Å": {"Ru": 0.031, "Ga": 0.044}, "rms_displacement_by_axis_at_298_K_Å": {"Ru": {"c": 0.06, "perpendicular to c": 0.055}, "Ga": {"c": 0.098, "perpendicular to c": 0.088}}}, "structure": {"cell": {"a": 6.461, "c": 6.727}, "sites": [["Ru", "4f", 0.1598, 0.1598, 0], ["Ga", "4c", 0, 0.5, 0], ["Ga", "8j", 0.3455, 0.3455, 0.2655]], "relaxed_in": "r²SCAN", "starting_structure": "a measured one from the Crystallography Open Database"}, "ground_state": {"method": "r²SCAN", "program": "dft", "energy_above_hull_meV_per_atom": 0, "magnetic_order": "none"}, "notes_on_the_results": {"notes": ["The zone's boundary is listed only where a wave doubles the cell. The softest mode there has 86% of its kinetic energy on Ga and 14% on Ru. Ga moves furthest.", "The spectrum has no gap wider than 6 cm⁻¹."]}, "run_times": {"this_property": ["r²SCAN single point (16 atoms, 256 k-points): 31 s on 4 vCPUs (AMD EPYC).", "r²SCAN single point, 36 runs: from 32 s (16 atoms, 256 k-points) to 2.4 min (32 atoms, 128 k-points) on 16 vCPUs (AMD EPYC), summing to 51 min.", "r²SCAN DFPT permittivity and Born charges with their ground state (16 atoms, 5×5×5 k-mesh, further k-points of its own for the field's response): 34 s on 16 vCPUs (AMD EPYC).", "phonopy, phonon spectrum and thermal properties from given force constants (16 atoms): 2 s on 4 vCPUs (AMD EPYC).", "phonopy, phonon density of states from given force constants (16 atoms): 2 s on 4 vCPUs (AMD EPYC).", "phonopy, phonon dispersion from given force constants (16 atoms): 2 s on 4 vCPUs (AMD EPYC).", "Together these used 14 vCPU-hours."]}}